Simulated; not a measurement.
{"formula": "BaSe", "space_group": "Fm-3m", "property": "an insulator's onset of absorption, refractive index and limiting solar efficiency", "method": {"name": "an absorption spectrum, starting from the crystal as relaxed in r²SCAN+rVV10", "program": "dft", "settings": {"gap": "G0W0", "wavelength": 589, "thickness": 500}, "run_in": "r²SCAN+rVV10", "by_quantity": ["optical gap: r²SCAN+rVV10 with independent particles and G₀W₀'s gap, where absorption reaches 1 per μm; by direct transitions alone, 0.22 eV above the indirect gap", "band gap: G₀W₀ from r²SCAN", "birefringence: r²SCAN+rVV10 with independent particles and G₀W₀'s gap, at 589 nm; in size", "birefringence: r²SCAN+rVV10 with independent particles and G₀W₀'s gap, at long wavelengths; in size", "electronic permittivity: r²SCAN+rVV10 with independent particles and G₀W₀'s gap", "refractive index: r²SCAN+rVV10 with independent particles and G₀W₀'s gap, at 589 nm", "refractive index: r²SCAN+rVV10 with independent particles and G₀W₀'s gap, at long wavelengths"], "in_general": "Direct transitions are summed as independent particles, usually on r²SCAN's bands, and all are moved by one shift, to the chosen method's least direct gap. Excitons, local fields, phonons and spin–orbit coupling are left out. Abbe numbers are typically a quarter too high, and absorption near the edge is often only half the measured. The DFT code gives the shifted dielectric function and the gap's transitions, from few k-points, since it interpolates by k·p theory. Our own scripts work out the absorption, indices, Kane energy and a film's limiting efficiency under NREL's ASTM G173 spectrum.", "caveats": ["A shift to G₀W₀'s gap, with no excitons to draw the absorption back down, tends to make the index and its dispersion too low, most where the gap is wide."]}, "notes": ["A shift to G₀W₀'s gap, with no excitons to draw the absorption back down, tends to make the index and its dispersion too low, most where the gap is wide. Our tests of the index and the Abbe number were with HSE06's gap."], "structure": {"cell": {"a": 6.608}, "sites": [["Ba", "4a", 0, 0, 0], ["Se", "4b", 0.5, 0.5, 0.5]], "relaxed_in": "r²SCAN+rVV10", "starting_structure": "a measured one from the Crystallography Open Database"}, "values": {"photon_energy_at_which_absorption_reaches_1_per_μm_in_eV": "3.8 (by direct transitions alone, 0.22 eV above the indirect gap)", "height_of_the_onset_of_absorption_above_the_band_gap_in_eV": 0.22, "Kane_energy_of_the_transition_across_the_least_direct_gap_in_eV": 2.63, "spread_of_the_onset_of_absorption_between_polarisations_in_eV": 0, "absorption_coefficient_at_589_nm_in_per_μm": 0, "limiting_solar_efficiency_of_a_film_500_nm_thick_in_%": 0.2, "refractive_index_at_589_nm": 2.18, "refractive_index_at_589_nm_if_that_lies_below_the_direct_gap": 2.18, "long-wave_refractive_index_by_independent_particles": 2.1, "electronic_permittivity_by_independent_particles": 4.39, "birefringence_at_589_nm": 0, "birefringence_at_589_nm_if_that_lies_below_the_direct_gap": 0, "long-wave_birefringence_by_independent_particles": 0, "Abbe_number": 18.2, "band_gap_by_G₀W₀_to_which_the_spectrum_is_moved_in_eV": 3.59}, "notes_on_the_results": {"notes": ["Optical spectrum by independent particles, in the DFT code with r²SCAN+rVV10, without excitons, local fields, phonons or spin–orbit coupling. Every transition is moved up by 1.30 eV, which makes the least direct gap the same as in G₀W₀ from r²SCAN, 3.80 eV. The band gap in G₀W₀ from r²SCAN is 3.59 eV, and without phonons nothing is absorbed between the two.", "The transition across r²SCAN+rVV10's least direct gap, at X, is allowed: its Kane energy 2|p|²/m is 2.63 eV, as a mean over polarisations. That is summed over the 2 transitions within about 0.03 eV of the lowest.", "Averaged over polarisations, absorption reaches 1 per μm (10⁴ cm⁻¹) at 3.80 eV, which is 0.22 eV above the band gap of 3.59 eV, and 10 per μm at 3.96 eV. At 589 nm (2.10 eV) there is none.", "Up to 11 eV, the mean ε₂ has peaks of 7.5 at 7.3 eV and 7.6 at 8.1 eV.", "With the ions held, the mean permittivity is 4.39 in the static limit, for a long-wave index of 2.10. At 589 nm the refractive index is 2.18. The index rises by 0.0647 from 656 to 486 nm, for an Abbe number of 18.2.", "So wide a gap takes little sunlight: a film 500 nm thick would have a limiting efficiency of 0.2%."]}, "run_times": {"this_calculation": ["G₀W₀@r²SCAN quasiparticle energies with their ground state, 6 runs (2 atoms): from 2 s (2×2×2 k-mesh, 177 bands, 100 eV screening cutoff) to 2.8 min (2×2×2 k-mesh, 1,324 bands, 400 eV screening cutoff) on 4 vCPUs (Intel Xeon), summing to 3.8 min.", "r²SCAN+rVV10 single point with band energies (2 atoms, 5×5×5 k-mesh, bands at 7 k-points): 2 s on 4 vCPUs (Intel Xeon).", "r²SCAN+rVV10 single point with independent-particle optics, 2 runs (2 atoms, 6×6×6 k-mesh): 4 s (1 k-point for the optics, 11 empty bands) and 11 s (19 empty bands) on 4 vCPUs (Intel Xeon).", "Together these used 16 vCPU-minutes."]}}